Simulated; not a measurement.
{"formula": "Sc3ZrZn8", "space_group": "P3m1", "property": "magnetic moments under pressure", "method": {"name": "r²SCAN, from cells of slightly less and more volume with the shape and atoms relaxed, at 0 K", "program": "dft", "known_error": "In our tests of r²SCAN on three strongly magnetic metals, the net moment's fall with pressure was within 12% of the measured one in two of them, but three times too small in YFe₂, and in 29 crystals whose d ln m/d ln V was 1 or more, another meta-GGA found no magnetic order in half, and typically differed by a factor of two in the rest."}, "notes": ["The remaining notes are on the crystal's structure and ground state.", "r²SCAN can give a metal moments that are too large, or that the real one lacks, and can choose the wrong order."], "structure": {"cell": {"a": 5.224, "c": 8.41}, "sites": [["Sc", "1a", 0, 0, 0], ["Sc", "1a", 0, 0, 0.3782], ["Sc", "1b", "1/3", "2/3", 0.5087], ["Zr", "1b", "1/3", "2/3", 0.8756], ["Zn", "1c", "2/3", "1/3", 0.4385], ["Zn", "1c", "2/3", "1/3", 0.9385], ["Zn", "3d", 0.4956, 0.5044, 0.1893], ["Zn", "3d", 0.8371, 0.1629, 0.6902]], "relaxed_in": "r²SCAN", "starting_structure": "a calculated one from the Alexandria database"}, "values": {"log_moment_slope_with_log_volume": 0.82, "hydrostatic_bulk_modulus_GPa": 95.1}, "ground_state": {"method": "r²SCAN", "program": "dft", "energy_above_hull_meV_per_atom": 26, "magnetic_order": "ferromagnetic"}, "notes_on_the_results": {"notes": ["With 2% less and more volume (steps of 0.02 in ln V), and the shape and atoms relaxed, in the same magnetic order, the pressure changes by +1.99 and −1.82 GPa, which is a bulk modulus of 95.1 GPa. Each 1% of volume changes a by 0.33% and c by 0.35%.", "The integral of the spin density's size, which is 0.20 μB per atom, changes by −1.61% when squeezed and by +1.66% when stretched, so d ln m/d ln V is 0.82. The net moment changes by −0.031 and +0.033 μB per formula unit."]}, "run_times": {"this_property": ["r²SCAN relaxation in a fixed cell, 5 runs (12 atoms, 450 k-points, spin-polarised): from 31 s to 48 s (both of those: 3 steps) on 16 vCPUs (AMD EPYC), summing to 3.1 min."]}}